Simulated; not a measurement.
{"formula": "CdSnAs2", "space_group": "I-42d", "property": "shifts of the vibrations at Γ with pressure", "method": {"name": "harmonic modes at Γ, from force constants by displacements in r²SCAN+rVV10, in cells with 2% less and more volume, with the shape and atoms relaxed", "program": "The DFT code, with our own scripts for the modes and their slopes", "known_error": "In our only test on a metal, Sb, the slope was nearly twice the measured one, while in 14 insulators without moments, half of 62 measured slopes, all under 10 cm⁻¹ per GPa, were met within 0.4."}, "notes": ["A Grüneisen parameter is −d ln ν/d ln V, and a slope is that times the frequency over the bulk modulus, both at zero pressure and 0 K.", "Under 50 cm⁻¹ neither a Grüneisen parameter nor a slope counts as a value, since a small error in the forces can change them much.", "In our tests, two codes' Grüneisen parameters differed by up to 0.15 for lines above 170 cm⁻¹, and mostly by up to 0.4 for those from 90 to 150, and none under 90 was compared. For a line near 90 cm⁻¹ that pressure softens fast, they were −5.9 and −4.4.", "The k-points can move a metal's low modes far: in our tests a denser mesh raised one by half in one metal, and made a large imaginary one real in another.", "The values leave out spin–orbit coupling."], "caution": "Some of these results are doubtful; see the notes after them.", "values": {"highest_mode_slope_cm-1_per_GPa": 5.6, "highest_mode_gruneisen_parameter": 1.41, "least_gruneisen_parameter_of_modes_from_50_cm-1": -0.6, "modes": [{"frequency_cm-1": 42, "symmetry": "E", "allowed_in": "Raman and infrared", "gruneisen_parameter": null, "slope_cm-1_per_GPa": null, "kinetic_energy_and_motion": "Cd 58%, As 30%"}, {"frequency_cm-1": 59, "symmetry": "B2", "allowed_in": "Raman and infrared", "gruneisen_parameter": -0.6, "slope_cm-1_per_GPa": -0.6, "kinetic_energy_and_motion": "Cd 43%, Sn 34%, As 23%"}, {"frequency_cm-1": 75, "symmetry": "E", "allowed_in": "Raman and infrared", "gruneisen_parameter": -0.4, "slope_cm-1_per_GPa": -0.6, "kinetic_energy_and_motion": "Sn 48%, As 31%, Cd 21%"}, {"frequency_cm-1": 137, "symmetry": "E", "allowed_in": "Raman and infrared", "gruneisen_parameter": 1.5, "slope_cm-1_per_GPa": 3.5, "kinetic_energy_and_motion": "Cd 58%, Sn 36%; stretches Cd–As"}, {"frequency_cm-1": 182, "symmetry": "A1", "allowed_in": "Raman", "gruneisen_parameter": 1.34, "slope_cm-1_per_GPa": 4.2, "kinetic_energy_and_motion": "As 100%"}, {"frequency_cm-1": 194, "symmetry": "E", "allowed_in": "Raman and infrared", "gruneisen_parameter": 1.75, "slope_cm-1_per_GPa": 5.9, "kinetic_energy_and_motion": "As 70%, Cd 30%; stretches Cd–As"}, {"frequency_cm-1": 197, "symmetry": "B2", "allowed_in": "Raman and infrared", "gruneisen_parameter": 1.45, "slope_cm-1_per_GPa": 4.9, "kinetic_energy_and_motion": "As 68%, Cd 27%; stretches Cd–As"}, {"frequency_cm-1": 218, "symmetry": "E", "allowed_in": "Raman and infrared", "gruneisen_parameter": 1.43, "slope_cm-1_per_GPa": 5.4, "kinetic_energy_and_motion": "As 60%, Sn 36%; stretches Sn–As"}, {"frequency_cm-1": 226, "symmetry": "E", "allowed_in": "Raman and infrared", "gruneisen_parameter": 1.47, "slope_cm-1_per_GPa": 5.7, "kinetic_energy_and_motion": "As 64%, Sn 36%; stretches Sn–As"}, {"frequency_cm-1": 231, "symmetry": "B2", "allowed_in": "Raman and infrared", "gruneisen_parameter": 1.41, "slope_cm-1_per_GPa": 5.6, "kinetic_energy_and_motion": "As 70%, Sn 29%; stretches Sn–As"}], "other_modes_as_cm-1_and_gruneisen_parameter": [[64, -0.3], [162, 1.1], [178, 1.35], [196, 1.31], [223, 1.5]], "bulk_modulus_GPa": 58, "percent_change_of_axes_for_1_percent_of_volume": {"a": 0.33, "c": 0.34}}, "structure": {"cell": {"a": 6.115, "c": 11.967}, "sites": [["Cd", "4a", 0, 0, 0], ["Sn", "4b", 0, 0, 0.5], ["As", "8d", 0.2541, 0.25, 0.125]], "relaxed_in": "r²SCAN+rVV10", "starting_structure": "a calculated one from the Materials Project"}, "ground_state": {"method": "r²SCAN+rVV10", "program": "dft", "energy_above_hull_meV_per_atom": 0, "magnetic_order": "none"}, "notes_on_the_results": {"notes": ["If it's really a metal, free electrons largely hide the infrared lines.", "A separate calculation of its harmonic spectrum, by frozen waves, found no imaginary mode at its own wavevectors.", "The remaining notes are on the crystal's structure and ground state.", "The ground state's bands, in r²SCAN+rVV10, touch or overlap only slightly, and that functional can close a real gap."]}, "run_times": {"this_property": ["r²SCAN+rVV10 relaxation in a fixed cell, 5 runs (8 atoms, 432 k-points): from 18 s (1 step) to 49 s (3 steps) on 16 vCPUs, summing to 2.8 min.", "r²SCAN+rVV10 finite-difference Γ-point phonons with their ground state, 3 runs (8 atoms, 432 k-points): 3.6 to 5.3 min each on 16 vCPUs (AMD EPYC), summing to 14 min.", "Together these used 4.5 vCPU-hours."]}}